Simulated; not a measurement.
{"formula": "Mg3BN3", "space_group": "P6_3/mmc", "property": "point defect", "of": {"defect": "N vacancy", "site": ["N", "2c", "1/3", "2/3", 0.25]}, "method": {"name": "HSE06 supercell at one k-point, with the atoms held where r²SCAN left them after a search in PBEsol, and corrected for its size", "program": "VASP 6.6.1, with our DFT code for the band gap and the permittivities, and pydefect 0.10.1 for the correction", "known_error": "Seven anion vacancies' levels were 0.5 eV from measured ones on average."}, "notes": ["The remaining notes are on the crystal's structure and ground state.", "The gap in r²SCAN is typically 20 to 30% too narrow, by our tests."], "caution": "Some of these results are doubtful; see the notes after them.", "values": {"host_band_gap_eV": 2.53, "stable_charges": [2, 1, 0], "further_charges_may_be_stable": true, "transition_levels": [{"charges": "+2/+1", "above_valence_band_eV": 0.24, "below_conduction_band_eV": 2.3}, {"charges": "+1/0", "above_valence_band_eV": 2.46, "below_conduction_band_eV": 0.07, "kind": "shallow donor"}]}, "structure": {"cell": {"a": 3.535, "c": 16.006}, "sites": [["Mg", "2b", 0, 0, 0.25], ["Mg", "4f", "1/3", "2/3", 0.1227], ["B", "2a", 0, 0, 0], ["N", "2c", "1/3", "2/3", 0.25], ["N", "4e", 0, 0, 0.0837]], "relaxed_in": "r²SCAN", "starting_structure": "a measured one from the Crystallography Open Database"}, "ground_state": {"method": "r²SCAN", "program": "our DFT code", "energy_above_hull_meV_per_atom": 16, "magnetic_order": "none"}, "notes_on_the_results": {"notes": ["Charges from +3 to +1 were calculated, in a supercell of 126 atoms whose images lie 10.6 Å apart. There, at one mean-value k-point, away from Γ, VASP relaxed seven defect structures with PBEsol, and then, with r²SCAN, the best at each charge that the defect held. A relaxation stops, often at its first step in the second functional, once it is predicted to gain under 4 meV more in the first or 8 meV in the second, and that gain is counted. One that runs out of steps may have up to 50 meV left. The size correction (after Kumagai and Oba) uses a static permittivity of 6.3 to 13.6 by axis. Of two sites it is on the one that is lowest at a charge of +3, by 0.96 eV in PBEsol. Its other charges were started only there, and on another site its levels may differ.", "VASP then ran HSE06 on two of the defect's structures and on the perfect cell, with the atoms held. Those are the states that were stable in r²SCAN or might become so, and the hybrid hasn't tested any other charge. The valence-band top is the perfect cell's highest level, moved by r²SCAN's step from its k-point to the true top, and the gap of 2.5 eV is HSE06's by our DFT code.", "As the Fermi level rises through the gap, the defect's charge goes from +2 to +1, then 0. (+2/+1) lies 0.24 eV above the valence-band top and 2.30 eV below the conduction-band bottom. (+1/0) is shallow: no supercell had that charge, and a hydrogen-like model with a calculated band mass of 0.35 free-electron masses binds it by roughly 0.071 eV. No negative state was found to be stable in the gap.", "Counting from the valence-band top, the study from r²SCAN's energies, in the same gap, has (+2/+1) at 0.35 eV; (+1/0) shallow, about 0.071 eV from the conduction-band bottom by a hydrogen-like model.", "At a charge of +2, with one unpaired electron, its 5 nearest Mg (at first 2.04 Å away) move about 0.25 Å outwards. At a charge of +1, its 5 nearest Mg (at first 2.04 Å away) move about 0.1 Å outwards.", "No run was made at a charge of 0, so a deeper state there isn't ruled out. No run was made at a negative charge, since the search stops where PBEsol shows no level of the defect's own for more electrons, so such a state isn't ruled out. That near the valence-band top, and at so high a charge, (+2/+1) may not lie in the gap at all, given the error of the correction for the cell's size.", "A shallow level's depth isn't the hybrid's own, since the model takes its mass and permittivity from the study in r²SCAN. In the study in r²SCAN, the last hole at a charge of +2 is bound hardly more deeply, if at all, than one that traps itself in the perfect crystal, which gains perhaps 0.23 eV with its self-interaction avoided. So it may belong or pass to the host, and that charge may not be stable. HSE06 often makes so wide a gap too narrow, by a few tenths of an eV or, in the widest, by over 2 eV, so levels may lie further from one edge or both than is given, and one just inside the true gap may be missed.", "The remaining notes are on the crystal's structure and ground state.", "Only estimates put some other structures of this formula higher, so one may still be lower. They rest partly on a stored DFT result in our DFT code's r²SCAN+rVV10, shifted by a fit to the scale of our DFT code's r²SCAN, and partly on a structure that a learned potential relaxed, and DFT didn't."]}, "run_times": {"this_property": ["Our DFT code, r²SCAN single point (14 atoms, 98 k-points): 6 s on 4 vCPUs (AMD EPYC).", "Our DFT code, HSE06 single point (14 atoms, 98 k-points): 17 s on 16 vCPUs (AMD EPYC).", "Our DFT code, r²SCAN single point with band energies (14 atoms, 128 k-points, bands at 4 k-points): 8 s on 4 vCPUs (AMD EPYC).", "Our DFT code, r²SCAN DFPT Γ-point phonons, permittivity and Born charges with their ground state (14 atoms, 128 k-points, further k-points of its own for the field's response): 18 s on 16 vCPUs (AMD EPYC).", "pydefect, finite-size charge corrections, 12 runs: 2 to 3 s each on 4 vCPUs (AMD EPYC), summing to 30 s.", "Its runs, timed or not, include those on the perfect crystal, and the semilocal search for the defect's structures."]}}